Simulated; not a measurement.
{"formula": "K3Sn(HF2)F6", "space_group": "C2/c", "property": "elastic stiffness", "method": {"name": "r²SCAN, from the stresses under small strains with the atoms relaxed, at 0 K", "program": "dft", "known_error": "In our tests of r²SCAN on semiconductors and insulators without moments, the bulk modulus was typically 6% from the measured one (167 crystals), and the shear modulus 4%, mostly too high (57)."}, "notes": ["The values leave out spin–orbit coupling.", "The remaining notes are on the crystal's structure and ground state.", "The gap of a halide in r²SCAN is typically 25 to 35% too narrow, by our tests."], "caution": "Some of these results are doubtful; see the notes after them.", "structure": {"cell": {"a": 8.911, "b": 13.764, "c": 6.835, "beta": 86.55}, "sites": [["K", "4e", 0, 0.1502, 0.25], ["K", "8f", 0.2196, 0.3988, 0.2865], ["Sn", "4e", 0, 0.6798, 0.25], ["H", "4a", 0, 0, 0], ["F", "4e", 0, 0.5369, 0.25], ["F", "4e", 0, 0.8231, 0.25], ["F", "8f", 0.0365, 0.3179, 0.0335], ["F", "8f", 0.1249, 0.0149, 0.0046], ["F", "8f", 0.2181, 0.3168, 0.6794]], "relaxed_in": "r²SCAN", "starting_structure": "a measured one from the Crystallography Open Database"}, "values": {"bulk_modulus_GPa": null, "shear_modulus_GPa": null, "young_modulus_GPa": null, "poisson_ratio": null, "elastically_stable": null, "elastic_constants_GPa": null, "density_g_per_cm3": 3.09}, "ground_state": {"method": "r²SCAN", "program": "dft", "energy_above_hull_meV_per_atom": 0, "magnetic_order": "none"}, "notes_on_the_results": {"notes": ["A strain of about 1% moves atoms by up to 0.27 Å, too far for the stresses to be taken as linear in it, so there are no reliable elastic constants. The crystal is very soft along that motion, or unstable. Atoms of the site F2, counting that element's sites in the structure's order, move furthest, one of them roughly along c, under the strain ε₂ = +1%, ε₄ = +1.5%, ε₆ = +0.1% (x along a and y in the plane of a and b).", "A linear fit to the stresses all the same gives, in GPa, C₁₁ = 56.0, C₁₂ = 20.4, C₁₃ = 18.5, C₂₂ = 32.1, C₂₃ = 18.0, C₃₃ = 45.7, C₄₄ = 1.4, C₅₅ = 12.0, C₆₆ = −4.4, C₁₅ = 4.5, C₂₅ = −3.0, C₃₅ = −1.4, C₄₆ = 13.7 (atoms relaxed under strains of about 1%, x along a and y in the plane of a and b). By those the crystal would be mechanically unstable, but such a fit can't show that it is. These numbers may be far off, and don't count as results."]}, "run_times": {"this_property": ["r²SCAN relaxation in a fixed cell for the elastic constants, 8 runs (26 atoms, 60 k-points): from 15 s (4 steps) to 33 s (6 steps) on 16 vCPUs (AMD EPYC), summing to 3.0 min."]}}